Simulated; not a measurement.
{"formula": "Rb2AgHgF6", "space_group": "Fm-3m", "property": "band gap", "method": {"name": "HSE06, without phonons or spin–orbit coupling", "program": "dft", "known_error": "We have no test on such magnets, and in our tests on 44 magnetic insulators of 3d metals HSE06 missed the measured gap by 0.7 eV on average."}, "notes": ["Whether the gap is direct is judged in the zone of the magnetic cell, which is twice as large as the crystal's primitive cell and folds its bands.", "HSE06 with spin–orbit coupling isn't set up here for magnets.", "Spin–orbit coupling, which is left out, may change this gap.", "The remaining notes are on the crystal's structure and ground state.", "Without a U, r²SCAN can turn an insulating oxide or halide with moments into a metal.", "r²SCAN can give a metal moments that are too large, or that the real one lacks, and can choose the wrong order."], "caution": "Some of these results are doubtful; see the notes after them.", "values": {"band_gap_eV": 0.68, "gap_type": "indirect", "least_direct_gap_eV": 1.05, "band_gap_with_spin_orbit_eV": null, "sizes_of_the_largest_moments_within_atomic_spheres_μB": {"Ag": 0.59}}, "structure": {"cell": {"a": 8.895}, "sites": [["Rb", "8c", 0.25, 0.25, 0.25], ["Ag", "4a", 0, 0, 0], ["Hg", "4b", 0.5, 0.5, 0.5], ["F", "24e", 0.2475, 0, 0]], "relaxed_in": "r²SCAN", "starting_structure": "a calculated one from the Open Quantum Materials Database"}, "ground_state": {"method": "r²SCAN", "program": "dft", "energy_above_hull_meV_per_atom": 24, "band_gap_eV": 0.0, "band_gap_with_spin_orbit_eV": 0.0, "magnetic_order": "antiferromagnetic"}, "notes_on_the_results": {"notes": ["HSE06's state is the lower of two that were found with the d or f orbitals filled differently, by 16 meV per atom.", "The structure was relaxed as a metal's, since r²SCAN leaves it no gap.", "The remaining notes are on the crystal's structure and ground state.", "The Ag ions lie on a symmetry axis and, by a rough count from the net moment, may have their d level partly filled. Uniform strains that split it led to no clearly lower state, but no run started from a Jahn–Teller distortion that alternates from ion to ion. So r²SCAN could have missed a gap that needs such a distortion, or an order of the orbitals or charges."]}, "run_times": {"this_property": ["HSE06 single point with band energies (20 atoms, 49 k-points, bands at 3 k-points, spin-polarised): 35 s on 16 vCPUs (AMD EPYC).", "HSE06 single point with band energies, 3 runs (20 atoms, 49 k-points, spin-polarised): from 69 s (bands at 3 k-points) to 1.7 min (bands at 18 k-points) on 32 vCPUs (Intel Xeon), summing to 4.3 min.", "PBEsol+U single point, 4 runs (20 atoms, 16 k-points, spin-polarised): 5 to 15 s each on 4 vCPUs (Intel Xeon), summing to 44 s.", "PBEsol+U search for the lowest filling of the orbitals (20 atoms, 16 k-points, spin-polarised, light settings): 2.3 min on 4 vCPUs (Intel Xeon).", "PBEsol+U single point, 2 runs (20 atoms, 16 k-points, spin-polarised): 21 to 23 s each on 4 vCPUs (Intel Xeon).", "Together these used 2.7 vCPU-hours."]}}